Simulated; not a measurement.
{"formula": "BiCoO3", "space_group": "Pnma", "property": "Bader charges", "method": {"name": "r²SCAN+U (U = 2.3 eV on Co), with Bader's analysis of the density", "program": "our DFT code", "known_error": "In our tests on over 100 crystals, our DFT code's and VASP's mean charges of an element differed by 0.01 e in the median, and by about 0.3 e at most, in perchlorates, where our DFT code's match a calculation with all the electrons."}, "notes": ["A Bader charge is not an oxidation state: in a salt it's usually smaller, and in an alloy it also counts how the atoms share the space.", "Our own script averages the atoms' charges, and gives any maximum of the density on a bond between two like atoms of a non-metal or metalloid to those atoms.", "The values leave out spin–orbit coupling.", "The remaining notes are on the crystal's structure and ground state.", "In our tests on oxides, the gap in r²SCAN with a U missed measured ones by 0.5 eV on average, and was about as often too wide as too narrow.", "r²SCAN+U can choose the wrong magnetic order, or give one to a crystal that really has none."], "caution": "The crystal's structure or ground state is in some doubt; see the notes after the results.", "structure": {"cell": {"a": 5.529, "b": 7.914, "c": 5.389}, "sites": [["Bi", "4c", 0.0486, 0.25, 0.4982], ["Co", "4a", 0, 0, 0], ["O", "4c", 0.4695, 0.25, 0.5957], ["O", "8d", 0.2078, 0.5405, 0.6813]], "relaxed_in": "r²SCAN+U (U = 2.3 eV on Co)", "starting_structure": "a calculated one from the Materials Project"}, "values": {"mean_charges_e": {"Bi": 1.99, "Co": 1.7, "O": -1.23}, "mean_basin_volumes_Å3": {"Bi": 16.3, "Co": 7.6, "O": 11.7}}, "ground_state": {"method": "r²SCAN+U", "program": "our DFT code", "energy_above_hull_meV_per_atom": 102, "magnetic_order": "antiferromagnetic", "kind_of_order_is_decided_in_this_method": false}, "notes_on_the_results": {"notes": ["The remaining notes are on the crystal's structure and ground state.", "Another structure of this formula, one from the Materials Project in space group P4mm, lies 59 meV per atom below the crystal."]}, "run_times": {"this_property": ["Our DFT code, r²SCAN+U single point with Bader charges (20 atoms, 180 k-points, spin-polarised): 60 s on 16 vCPUs (AMD EPYC)."]}}